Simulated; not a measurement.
{"formula": "Nb2GaC", "space_group": "R-3m", "property": "optical response and colour of a metal", "method": {"name": "r²SCAN", "program": "dft", "known_error": "In our tests on 21 metals, its reflectance near 633 nm missed the measured one by 4 percentage points in the median, but by 19 to 28 in copper, TiN and AuAl₂, and in an earlier test by 38 in VN."}, "notes": ["The spectrum is that of independent particles, without local fields or spin–orbit coupling. The free electrons' damping isn't calculated, but taken as 0.1 eV. The transitions between bands are smeared by 0.1 eV, and their lifetimes, which would smooth peaks and dips, are left out.", "A reflectance is a flat surface's at normal incidence, and the colour is that of its mirror reflection in daylight. They and ε are means over polarisations. The film is free-standing and has that mean ε, and the sunlight is AM1.5G. The sphere is far smaller than the wavelength, and a value for a range is a mean over photon energy. The dip is the lowest clear local minimum from 390 to 750 nm, and its place is only rough.", "The lowest plasmon is taken as the first energy at which ε₁ rises through zero with an ε₂ under 2, or under 5 if that zero is sharp. The strongest peak of energy loss can lie far higher. Over 8 eV ε₁ often grazes zero, so the plasmon can be many eV wide, and another zero could have counted. Its energy hasn't been tested against measurement."], "caution": "The crystal's structure or ground state is in some doubt; see the notes after the results.", "structure": {"cell": {"a": 3.149, "c": 20.401}, "sites": [["Nb", "6c", 0, 0, 0.2254], ["Ga", "3a", 0, 0, 0], ["C", "3b", 0, 0, 0.5]], "relaxed_in": "r²SCAN", "starting_structure": "a calculated one from the Alexandria database"}, "values": {"unscreened_plasma_energy_of_free_electrons_eV": 4.93, "polarisation_of_plasmon_and_onset": "none, as they are those of the mean ε", "lowest_plasmon_eV": 18.3, "interband_onset_eV": null, "reflectance_percent": {"450 nm": 51, "550 nm": 50, "633 nm": 50, "650 nm": 50}, "permittivity_at_633_nm": {"ε1": 2.9, "ε2": 19}, "dip_in_reflectance": {"wavelength_nm": 480, "reflectance_percent": 48}, "interband_ε2": {"0.5 eV": 46, "0.75 eV": 51, "1 eV": 36, "1.25 eV": 21, "1.5 eV": 19, "2 eV": 19, "3 eV": 19, "5 eV": 13}, "colour_CIELAB": {"L*": 76, "a*": 1, "b*": 0, "C*": 1}, "sunlight_absorbed_by_an_opaque_piece_percent": 43, "daylight_through_a_10_nm_film_percent": 25, "width_of_hyperbolic_range_eV": 0.0, "absorption_of_a_small_sphere_in_water_um2_per_um3": {"400 to 700 nm": 12, "700 to 1350 nm": 6.5}, "mean_interband_ε2_from_800_to_2500_nm": 35}, "ground_state": {"method": "r²SCAN", "program": "dft", "energy_above_hull_meV_per_atom": 87, "magnetic_order": "none"}, "notes_on_the_results": {"notes": ["The mean ε₁ first rises through zero at 1.51 eV, but with an ε₂ of 19 that is too damped to count as a plasmon. The lowest zero that is sharp, or has little loss, is the plasmon at 18.30 eV.", "Up to 8 eV, the mean ε₂ of the transitions between bands has local peaks of 54 at 0.7 eV and 14 at 5.2 eV. It is already over 1 at 0.3 eV, the lowest energy that is looked at, so no onset is given. A clear window, in which it stays under 1 just above the plasmon, is looked for only where the plasmon lies under 5 eV.", "At 633 nm, by axis, ε is −0.48 + 24i across c and 9.6 + 9.2i along c. Depending on the polarisation, it reflects 57% across c and 36% along c, a contrast of 21 points.", "The absorption of a small sphere of it in water has no strong, clear peak between 0.5 and 5 eV, but rises to 35 μm² per μm³ by 5 eV. The sphere's plasmon needs ε₁ near −3.5 and a small ε₂.", "From 5.80 eV to 6.32 eV, ε₁ is negative for one polarisation and positive for another, and that is the widest of several such stretches. But to count as hyperbolic it has to be larger in size than ε₂ in both, and no such range is 0.05 eV wide. Within that stretch it comes nearest at 6.08 eV, where ε is −1.3 + 8.3i across c and 1.4 + 10i along c.", "The remaining notes are on the crystal's structure and ground state.", "The crystal lies 87 meV per atom above another structure of this formula, one from the Materials Project in space group P6_3/mmc."]}, "run_times": {"this_property": ["r²SCAN single point with independent-particle optics (4 atoms, 1,323 k-points, 52 bands, k·p interpolation between the k-points): 35 s on 4 vCPUs (AMD EPYC)."]}}